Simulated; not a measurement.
{"formula": "C9H11CdClN6O", "space_group": "P-1", "property": "electric field gradients and quadrupole couplings", "method": {"name": "r²SCAN+rVV10", "program": "dft", "known_error": "In our tests on 74 crystals, 83 quadrupole couplings of various elements lay typically 10% from the measured ones, and within 25% four times in five, though small ones can be far off."}, "notes": ["The gradients are for atoms at rest. Vzz is the tensor's principal value of largest size. A coupling is the size of eQVzz/h, for the isotope's tabulated quadrupole moment Q (Stone, IAEA, INDC(NDS)-0833, 2021). A site's number counts its element's sites in the structure's order.", "Our tests had no ²H, and no ¹⁴N in a molecule. Where water or a CH₃, NH₃ or NH₄ group turns, a measured coupling is an average, and can be far smaller.", "The remaining notes are on the crystal's structure and ground state.", "The gap in r²SCAN+rVV10 is typically 20 to 30% too narrow, by our tests."], "caution": "Some of these results are doubtful; see the notes after them.", "structure": {"cell": {"a": 6.915, "b": 9.664, "c": 9.829, "alpha": 78.5, "beta": 85.41, "gamma": 76.49}, "sites": [["Cd", "2i", 0.2348, 0.0188, 0.1459], ["C", "2i", 0.0423, 0.5183, 0.7399], ["C", "2i", 0.1254, 0.3212, 0.9367], ["C", "2i", 0.1263, 0.1441, 0.4455], ["C", "2i", 0.1507, 0.2102, 0.554], ["C", "2i", 0.2926, 0.5198, 0.906], ["C", "2i", 0.3316, 0.2457, 0.5635], ["C", "2i", 0.4002, 0.8948, 0.7434], ["C", "2i", 0.4449, 0.1467, 0.3593], ["C", "2i", 0.4812, 0.2139, 0.4644], ["O", "2i", 0.2088, 0.2606, 0.0474], ["N", "2i", 0.1225, 0.9371, 0.8502], ["N", "2i", 0.1532, 0.4468, 0.8634], ["N", "2i", 0.2133, 0.8793, 0.7442], ["N", "2i", 0.2489, 0.9863, 0.9114], ["N", "2i", 0.2692, 0.1125, 0.3495], ["N", "2i", 0.425, 0.9604, 0.8463], ["H", "2i", -0.0137, 0.1177, 0.4317], ["H", "2i", 0.0192, 0.2754, 0.8921], ["H", "2i", 0.0465, 0.3768, 0.2435], ["H", "2i", 0.0562, 0.5478, 0.2803], ["H", "2i", 0.0286, 0.231, 0.6291], ["H", "2i", 0.1446, 0.5356, 0.6506], ["H", "2i", 0.2184, 0.6307, 0.914], ["H", "2i", 0.3497, 0.4603, 1.0057], ["H", "2i", 0.3608, 0.2941, 0.648], ["H", "2i", 0.3746, 0.762, 0.5303], ["H", "2i", 0.4158, 0.5219, 0.8291], ["Cl", "2i", 0.2952, 0.7502, 0.2266]], "relaxed_in": "r²SCAN+rVV10", "starting_structure": "a measured one from the Crystallography Open Database"}, "values": {"sites": {"Cd": {"Vzz_1e21_V_per_m2": 5.78, "asymmetry": 0.66}, "C1": {"Vzz_1e21_V_per_m2": 3.3, "asymmetry": 0.17}, "C2": {"Vzz_1e21_V_per_m2": 3.57, "asymmetry": 0.63}, "C3": {"Vzz_1e21_V_per_m2": 3.34, "asymmetry": 0.83}, "C4": {"Vzz_1e21_V_per_m2": 3.26, "asymmetry": 0.1}, "C5": {"Vzz_1e21_V_per_m2": 3.3, "asymmetry": 0.19}, "C6": {"Vzz_1e21_V_per_m2": 4.18, "asymmetry": 0.06}, "C7": {"Vzz_1e21_V_per_m2": -1.55, "asymmetry": 0.66}, "C8": {"Vzz_1e21_V_per_m2": 2.23, "asymmetry": 0.83}, "C9": {"Vzz_1e21_V_per_m2": 3.01, "asymmetry": 0.18}, "O": {"Vzz_1e21_V_per_m2": -12.3, "asymmetry": 0.65, "isotope": "17O", "quadrupole_coupling_size_MHz": 7.58, "highest_NQR_line_MHz": 2.13}, "N1": {"Vzz_1e21_V_per_m2": -7.19, "asymmetry": 0.8, "isotope": "14N", "quadrupole_coupling_size_MHz": 3.55, "highest_NQR_line_MHz": 3.37}, "N2": {"Vzz_1e21_V_per_m2": -7.23, "asymmetry": 0.1, "isotope": "14N", "quadrupole_coupling_size_MHz": 3.57, "highest_NQR_line_MHz": 2.76}, "N3": {"Vzz_1e21_V_per_m2": -8.87, "asymmetry": 0.35, "isotope": "14N", "quadrupole_coupling_size_MHz": 4.39, "highest_NQR_line_MHz": 3.67}, "N4": {"Vzz_1e21_V_per_m2": -7.34, "asymmetry": 0.82, "isotope": "14N", "quadrupole_coupling_size_MHz": 3.63, "highest_NQR_line_MHz": 3.46}, "N5": {"Vzz_1e21_V_per_m2": -7.13, "asymmetry": 0.11, "isotope": "14N", "quadrupole_coupling_size_MHz": 3.52, "highest_NQR_line_MHz": 2.74}, "N6": {"Vzz_1e21_V_per_m2": -7.35, "asymmetry": 0.57, "isotope": "14N", "quadrupole_coupling_size_MHz": 3.63, "highest_NQR_line_MHz": 3.24}, "H1": {"Vzz_1e21_V_per_m2": 2.73, "asymmetry": 0.08, "isotope": "2H", "quadrupole_coupling_size_MHz": 0.189, "highest_NQR_line_MHz": 0.145}, "H2": {"Vzz_1e21_V_per_m2": 2.43, "asymmetry": 0.08, "isotope": "2H", "quadrupole_coupling_size_MHz": 0.168, "highest_NQR_line_MHz": 0.129}, "H3": {"Vzz_1e21_V_per_m2": 2.69, "asymmetry": 0.08, "isotope": "2H", "quadrupole_coupling_size_MHz": 0.186, "highest_NQR_line_MHz": 0.143}, "H4": {"Vzz_1e21_V_per_m2": 2.68, "asymmetry": 0.08, "isotope": "2H", "quadrupole_coupling_size_MHz": 0.185, "highest_NQR_line_MHz": 0.143}, "H5": {"Vzz_1e21_V_per_m2": 2.7, "asymmetry": 0.06, "isotope": "2H", "quadrupole_coupling_size_MHz": 0.186, "highest_NQR_line_MHz": 0.143}, "H6": {"Vzz_1e21_V_per_m2": 2.72, "asymmetry": 0.07, "isotope": "2H", "quadrupole_coupling_size_MHz": 0.188, "highest_NQR_line_MHz": 0.145}, "H7": {"Vzz_1e21_V_per_m2": 2.75, "asymmetry": 0.07, "isotope": "2H", "quadrupole_coupling_size_MHz": 0.19, "highest_NQR_line_MHz": 0.146}, "H8": {"Vzz_1e21_V_per_m2": 2.8, "asymmetry": 0.07, "isotope": "2H", "quadrupole_coupling_size_MHz": 0.194, "highest_NQR_line_MHz": 0.148}, "H9": {"Vzz_1e21_V_per_m2": 2.79, "asymmetry": 0.03, "isotope": "2H", "quadrupole_coupling_size_MHz": 0.193, "highest_NQR_line_MHz": 0.146}, "H10": {"Vzz_1e21_V_per_m2": 2.88, "asymmetry": 0.04, "isotope": "2H", "quadrupole_coupling_size_MHz": 0.199, "highest_NQR_line_MHz": 0.151}, "H11": {"Vzz_1e21_V_per_m2": 2.71, "asymmetry": 0.09, "isotope": "2H", "quadrupole_coupling_size_MHz": 0.187, "highest_NQR_line_MHz": 0.144}, "Cl": {"Vzz_1e21_V_per_m2": 9.55, "asymmetry": 0.05, "Vzz_axis": "towards a neighbouring Cd", "isotope": "35Cl", "quadrupole_coupling_size_MHz": 18.9, "highest_NQR_line_MHz": 9.44}}}, "ground_state": {"method": "r²SCAN+rVV10", "program": "dft", "energy_above_hull_meV_per_atom": 215, "magnetic_order": "none"}, "notes_on_the_results": {"notes": ["By Löwdin's projections, Cl's p orbital along the axis of Vzz holds 1.83 electrons, and the two across it 1.95 each on average. These counts move charge from anions to cations, so they compare only between sites with like neighbours, and to about 0.03 electron. In our tests an imbalance of under 0.2 electron followed the gradient poorly.", "Where the asymmetry is near 1, Vzz's sign and axis say little.", "The remaining notes are on the crystal's structure and ground state.", "Its volume ends 6% smaller than in the measured structure from which it began. The calculation leaves out thermal and zero-point expansion."]}, "run_times": {"this_property": ["r²SCAN+rVV10 single point with electric field gradients (58 atoms, 72 k-points): 38 s on 16 vCPUs (AMD EPYC).", "r²SCAN+rVV10 single point (58 atoms, 72 k-points): 51 s on 16 vCPUs (AMD EPYC).", "Together these used 24 vCPU-minutes."]}}